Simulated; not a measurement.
{"step": "SiH3I* → SiH3* + I*", "face": "TiSi(210)", "about": "Part of a network of reactions for the thermal atomic layer deposition of TiSi on itself. The slab was cut from the crystal at rev-vdW-DF2's lattice (a = 6.520, b = 3.632, c = 4.994 Å), and is 8.2 Å thick, with its lowest 56% of atoms held and Si outermost. In rev-vdW-DF2 it had the lowest surface energy of 38 endings of 9 low-index faces that aren't polar, each in its smallest cell, at chemical potentials midway between those of the film's equilibria with its two neighbouring solids. In rev-vdW-DF2's tests of this slab with Cl, CO and an adatom, a finer k-mesh than the energies' moved an energy of adsorption by up to 0.005 eV (0.3%), a wider cell (where the site was the same) by 0.006 eV (0.4%), and more held layers by 0.03 eV (1.6%), where the percentages are of those energies' mean size.", "method": "Plane-wave PAW DFT in our DFT code. rev-vdW-DF2 made the structures and vibrations, from starts that learned potentials proposed, and r²SCAN+rVV10, optB88-vdW and RPBE are single points on those structures. optB88-vdW is close kin to rev-vdW-DF2, so their agreement shows little, and RPBE has no dispersion, so it binds large fragments too weakly. A star marks what is adsorbed. Each fragment is alone in its cell on a clean face, where a film that grows is crowded and rough. Energies are electronic, with no zero-point energy unless they say so. The slab is Ti32Si32, with its lowest 36 atoms held, in a cell of 0.97 nm² by 25 Å, with a dipole correction. Its k-mesh is 2×2 shifted for structures and 3×3 shifted for energies, which are extrapolated from a Gaussian smearing of 0.2 eV. Each energy had a search for lower electronic states. rev-vdW-DF2's also tested for a magnet, and the other methods have spin only where it found one. Wavenumbers are with the slab held still, so by the reduced mass the stretch of a bond to one of its atoms is too low, by up to about half where that atom is much the lighter. Reactants and products are each at their lowest found, and apart, from runs that aren't among those timed here. For a metal complex that any cycle doses, a whole silane, H2, O2, O3 and N2O, that is only among the forms in which it lands from the gas. Free molecules and solids were relaxed in rev-vdW-DF2 too, in cells and meshes of their own, and each method has one cutoff for them and the slab. Atoms count as bonded within 1.22 times the sum of their covalent radii plus 0.1 Å, and hollows of different stacking aren't told apart.", "search": "The learned potential PET-MAD began 18 scans and 40 guesses with the bonds half made, and refined the lowest, which it also tried at 24 other places. Another learned potential climbed from 32 copies of the lowest tops. DFT tried 1 of the lowest paths, and a lower one may exist. Moves between sites and conformers are taken to be faster than the step. One calculator jumped between all these structures, which is the likely cause of any warning on its trajectory's energy.", "known_errors": ["Against 15 barriers of small molecules on Ru, Rh, Ir and NiAl, derived from measurements (three are those of functionals that match molecular beams, one of them RPBE), the mean absolute error was 0.41 eV (46% of the mean size) in rev-vdW-DF2, 0.50 (55%) in r²SCAN+rVV10, 0.35 (39%) in optB88-vdW and 0.16 (18%) in RPBE. On average rev-vdW-DF2 put the 7 from the gas 0.56 eV (77%) too low, the 5 splittings on the surface 0.29 eV (31%) too low and the 3 recombinations 0.28 eV (22%) too high. In rev-vdW-DF2, 29 differences between them of over 0.2 eV (0.87 on average) were 58% off, and 86% had the right sign. So rev-vdW-DF2 missed our pass mark (0.2 eV and 25%, with differences under 50% off and 85% right in sign). RPBE met it. Trends between faces are barely tested. No measured case had a halogen, a precursor or a large ligand, or was on Mo or a silicide.", "A random 162 steps were searched again on PET-MAD alone, about three times as hard and from another seed. In rev-vdW-DF2 its top was over 0.1 eV lower (about 14% of a typical barrier) in 24, and that much higher in 11. Only 10 of the lower ones were converged saddles that lead to the products, and those were at most 0.5 eV lower.", "As a test of the program alone, VASP made r²SCAN+rVV10 single points on the same structures for 1099 steps of smaller fragments without spin. Its barriers differed from our DFT code's by a mean 0.004 eV (0.6% of their mean size), and by at most 0.03."], "outcome": "The top is a saddle that was converged on DFT's forces, with a negative curvature along its mode. DFT relaxations from its two sides gave the structures before and after it. Those could stop at 0.05 eV/Å, so either may be a shelf and no true minimum.", "top_above_the_reactants_eV": {"rev-vdW-DF2": 0.02, "r²SCAN+rVV10": 0.01, "optB88-vdW": 0.0, "RPBE": 0.03, "range": "0.03 eV, of values near zero (0.02 eV without RPBE)"}, "top_above_the_free_molecule_eV": {"rev-vdW-DF2": -1.78, "r²SCAN+rVV10": -1.81, "optB88-vdW": -1.68, "RPBE": -0.72, "range": "1.09 eV, 73% of their mean size (0.13 eV without RPBE)", "signs": "agree"}, "reaction_energy_eV": {"rev-vdW-DF2": -0.11, "r²SCAN+rVV10": -0.1, "optB88-vdW": -0.11, "RPBE": -0.06, "range": "0.05 eV, of values near zero (0.01 eV without RPBE)", "signs": "agree"}, "rates": {"about": "By transition-state theory, at kT/h over the highest in free energy of the top and the two sides, with no tunnelling, diffusion or count of equivalent paths. Where two fragments meet, a constant is per site, and is to be multiplied by both coverages. The adsorbate's atoms vibrate harmonically on a rigid slab, with imaginary modes and those under 50 cm⁻¹ raised to that, which understates the entropy of what is loosely bound.", "°C": [200, 300, 400], "forward": {"rev-vdW-DF2_zero_point_change_to_the_top_eV": -0.01, "rev-vdW-DF2_prefactor_over_the_top_at_300_°C_per_s": "2.2e+12", "log10_rate_constant_per_s": {"rev-vdW-DF2": [12.3, 12.3, 12.3], "r²SCAN+rVV10": [12.3, 12.3, 12.3], "optB88-vdW": [12.4, 12.4, 12.4], "RPBE": [12.1, 12.1, 12.2], "range": [0.3, 0.3, 0.2], "range_without_RPBE": [0.1, 0.1, 0.1]}}, "backward": {"rev-vdW-DF2_zero_point_change_to_the_top_eV": -0.01, "rev-vdW-DF2_prefactor_over_the_top_at_300_°C_per_s": "1.8e+12", "log10_rate_constant_per_s": {"rev-vdW-DF2": [11.1, 11.3, 11.4], "r²SCAN+rVV10": [11.2, 11.4, 11.5], "optB88-vdW": [11.1, 11.3, 11.5], "RPBE": [11.4, 11.5, 11.6], "range": [0.3, 0.2, 0.2], "range_without_RPBE": [0.1, 0.1, 0.1]}}, "from_the_gas": {"about": "Of an ideal gas that is trapped at every collision, and then either leaves or takes this step, on 15 sites a nm².", "collisions_per_site_and_s_at_10_Pa": [6400.0, 5800.0, 5400.0], "log10_chance_per_collision": {"rev-vdW-DF2": [0.0, 0.0, 0.0], "r²SCAN+rVV10": [0.0, 0.0, 0.0], "optB88-vdW": [0.0, 0.0, 0.0], "RPBE": [0.0, 0.0, -0.1], "range": [0.0, 0.0, 0.1], "range_without_RPBE": [0.0, 0.0, 0.0]}}}, "in_rev-vdW-DF2": {"apart": {"SiH3I*": "Si to 1 Si and 2 Ti; H to 1 Ti (×2); I to 1 Ti", "I*": "I to 2 Ti", "SiH3*": "Si to 1 Si and 2 Ti; H to 1 Ti (×2)"}, "along_the_path": {"before": {"eV_against_the_top_on_the_structures_mesh": -0.02, "parting_Si1–I5_Å": 2.79, "bonded": "Si to 1 Si and 2 Ti; H to 1 Ti (×2); I to 1 Ti"}, "top": {"eV_against_the_top_on_the_structures_mesh": 0.0, "parting_Si1–I5_Å": 3.13, "bonded": "Si to 1 Si and 2 Ti; H to 1 Ti (×2); I to 1 Ti"}, "after": {"eV_against_the_top_on_the_structures_mesh": -0.06, "parting_Si1–I5_Å": 3.98, "bonded": "Si to 1 Si and 2 Ti; H to 1 Ti (×2); I to 1 Ti"}}, "at_the_top": {"bonds_to_the_slab_Å": {"Si1–Si(s)": [2.45], "Si1–Ti(s)": [2.55, 2.64], "H2–Ti(s)": [1.85], "H3–Ti(s)": [1.94], "I5–Ti(s)": [2.79]}, "own_bonds_Å": {"Si1–H2": 1.62, "Si1–H3": 1.61, "Si1–H4": 1.49, "Si1–I5": 3.13}, "bader_charge_e": -0.74, "bader_charges_e": {"Si1": 1.59, "H2": -0.6, "H3": -0.62, "H4": -0.62, "I5": -0.49}, "work_function_eV": {"clean": 4.59, "with_it": 4.84}, "d_band_centre_of_the_bonded_atoms_when_clean_eV": 1.03, "largest_move_of_a_slab_atom_Å": 0.21, "wavenumbers_cm-1": "49i 38 98 117 202 283 482 486 535 687 1185 1366 1385 1467 2170", "structure_Å": "Si1 0.00 0.00 1.45; H2 0.11 1.56 1.02; H3 -0.85 -1.37 1.50; H4 0.58 0.06 2.82; I5 -2.59 1.49 2.40; Ti(s) 0.17 1.20 -0.79; Ti(s) -0.46 -1.89 -0.33; Si(s) 1.80 -0.73 -0.04; Ti(s) -2.74 2.48 -0.21"}}, "doubts": ["Some of these results are doubtful; see the notes after them."], "notes_on_the_results": {"doubts": ["On PET-MAD the molecule broke as it landed in 14 of 40 tries, so it probably also has a faster way to split than this one."]}, "run_times": ["a search for a fragment's poses with the learned potential PET-MAD (69 atoms): 359 s on 16 vCPUs (Intel Xeon).", "a search for a step's saddles with the learned potential PET-MAD (69 atoms): 301 s on 16 vCPUs (AMD EPYC).", "rev-vdW-DF2 search for a saddle and its ends in our DFT code, with the learned potential PET-MAD choosing the steps (69 atoms): 540 s on 16 vCPUs (Intel Xeon).", "rev-vdW-DF2 relaxation of a slab in our DFT code (64 atoms): 52 s on 16 vCPUs (Intel Xeon).", "rev-vdW-DF2 single point on a slab in our DFT code, with a search for lower electronic states, 3 runs (64 to 69 atoms): 60 to 227 s each on 16 vCPUs (AMD EPYC, Intel Xeon).", "r²SCAN+rVV10 single point on a slab in our DFT code, with a search for lower electronic states, 2 runs (64 to 69 atoms): 99 to 346 s each on 16 vCPUs (AMD EPYC, Intel Xeon).", "optB88-vdW single point on a slab in our DFT code, with a search for lower electronic states, 2 runs (64 to 69 atoms): 29 to 72 s each on 16 vCPUs (AMD EPYC, Intel Xeon).", "RPBE single point on a slab in our DFT code, with a search for lower electronic states, 2 runs (64 to 69 atoms): 19 to 32 s each on 16 vCPUs (AMD EPYC, Intel Xeon).", "searches for saddles and their ends with a learned potential, and not DFT (69 atoms): 15 s on one shared H100.", "rev-vdW-DF2 force constants of an adsorbate by finite differences in our DFT code (69 atoms): 684 s on 16 vCPUs (Intel Xeon)."]}